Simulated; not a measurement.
{"formula": "NbPd4Cu5", "space_group": "P-1", "property": "orbital make-up of the electronic states", "method": {"name": "r²SCAN, with Löwdin's projections of the states", "program": "our DFT code", "known_error": "In our tests on 61 crystals, our DFT code and VASP agreed within 0.05 eV on a centre and 1 point on a share nine times in ten, but another choice of orbitals often changes a share by 10 to 60% of itself, and typically moves a centre by 0.1 eV, or by 0.3 for an early metal's d and 0.7 for a metal's p."}, "notes": ["Our DFT code projects the states on free atoms' orbitals, made orthogonal by Löwdin's method, and our own script averages over energy, so counts and shares are approximate.", "A shell's centre is the mean energy of the middle 80% of its filled states, over all its element's atoms, and its marks are the means around their 10% and 90% points. Its count includes its share of the bonds, so a formally empty shell has one too.", "Energies are from the Fermi level, and states are counted down to −12 eV, or −17 for Nb 4d. A shell may have gaps between its marks, so its centre is a mean and needn't be a level. Weight in a distant band can pull a mark far out, and the centre too.", "Densities of states are of both spins, and are converged to about 5%, except beside narrow peaks and in dips. Those at the Fermi level are averaged over about 0.1 eV, so beside a steep edge they take in its tail.", "The rest of the states lies in shells that aren't named, such as most elements' outer s, or in no orbital, as between the atoms. Most metals' empty p shells aren't projected on, so their neighbours' counts and shares take in part of that weight."], "structure": {"cell": {"a": 4.574, "b": 5.323, "c": 6.058, "alpha": 76.84, "beta": 74.34, "gamma": 75.47}, "sites": [["Nb", "1a", 0, 0, 0], ["Pd", "2i", 0.188, 0.2995, 0.6087], ["Pd", "2i", 0.3844, 0.1043, 0.2057], ["Cu", "1c", 0, 0.5, 0], ["Cu", "2i", 0.2115, 0.788, 0.5973], ["Cu", "2i", 0.4139, 0.5939, 0.1918]], "relaxed_in": "r²SCAN", "starting_structure": "a calculated one from the Alexandria database"}, "values": {"filled_shells": {"Nb 4d": {"electrons_per_atom": 4.2, "centre_eV": -3.23, "lower_mark_eV": -5.5, "upper_mark_eV": -0.3}, "Pd 4d": {"electrons_per_atom": 9.3, "centre_eV": -3.41, "lower_mark_eV": -5.2, "upper_mark_eV": -1.4}, "Cu 3d": {"electrons_per_atom": 9.7, "centre_eV": -2.71, "lower_mark_eV": -4.3, "upper_mark_eV": -1.5}}, "states_at_the_fermi_level_per_eV_per_atom": 0.46, "mean_states_per_eV_per_atom_in_ranges_from_the_fermi_level": {"−1.5 to 0 eV": 0.81, "−0.3 to 0 eV": 0.44, "0 to 0.3 eV": 0.41, "0 to 1.5 eV": 0.49}, "shares_at_the_fermi_level_percent": {"Nb 4d": 32, "Pd 4d": 22, "Cu 3d": 15, "the rest": 31}, "states_at_the_fermi_level_per_eV_per_atom_of_its_element": {"Nb 4d": 1.47, "Pd 4d": 0.25, "Cu 3d": 0.14}}, "ground_state": {"method": "r²SCAN", "program": "our DFT code", "energy_above_hull_meV_per_atom": 69, "magnetic_order": "none"}, "notes_on_the_results": {"notes": ["Within 1.5 eV of the Fermi level the density of states, per eV and atom and averaged over about 0.1 eV, is highest (1.86) at the lower end of that range. Within 1.5 eV of the Fermi level it is lowest (0.38) at +1.45 eV."]}, "run_times": {"this_property": ["Our DFT code, r²SCAN single point with density of states (10 atoms, 336 k-points, 2,340-point k-mesh for the density of states): 59 s on 16 vCPUs (AMD EPYC)."]}}